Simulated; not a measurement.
{"formula": "NaTlF4", "space_group": "P4/mmm", "property": "spin–orbit splittings at the band edges", "method": {"name": "r²SCAN with spin–orbit coupling", "program": "dft", "known_error": "In our tests on 11 semiconductors with no atom heavier than tellurium, r²SCAN's split-off energies were typically 5% under the measured ones (in Carrier and Wei, arXiv:cond-mat/0403409), while its gaps are usually too narrow, and its spin splittings have had only one test against measurement (Sakano et al., arXiv:1205.3005)."}, "notes": ["The bands, and so the gap, were made self-consistent with spin–orbit coupling, with no atom moved.", "The crystal has an inversion, which with time reversal keeps every level twofold, so no band's spins are split.", "The remaining notes are on the crystal's structure and ground state.", "The gap of a halide in r²SCAN is typically 25 to 35% too narrow, by our tests."], "caution": "The crystal's structure or ground state is in some doubt; see the notes after the results.", "values": {"r²SCAN_gap_without_the_coupling_eV": 2.66, "r²SCAN_gap_with_the_coupling_eV": 2.68, "valence_top_at": "M", "conduction_bottom_at": "Γ", "valence_spin_splitting_meV": 0, "valence_spin_splitting_coefficient_α_eV_Å": 0, "conduction_spin_splitting_meV": 0, "conduction_spin_splitting_coefficient_α_eV_Å": 0}, "structure": {"cell": {"a": 3.763, "c": 5.466}, "sites": [["Na", "1a", 0, 0, 0], ["Tl", "1d", 0.5, 0.5, 0.5], ["F", "4i", 0, 0.5, 0.2646]], "relaxed_in": "r²SCAN", "starting_structure": "a calculated one, made by putting other elements into a structure from the Materials Project or the Crystallography Open Database and relaxing it with the learned potential PET-OMat"}, "ground_state": {"method": "r²SCAN", "program": "dft", "energy_above_hull_meV_per_atom": 0, "magnetic_order": "none"}, "notes_on_the_results": {"notes": ["Without the coupling, neither edge is a threefold level that lies clear of the other bands, so no split-off energy is given.", "The remaining notes are on the crystal's structure and ground state.", "Learned potentials relaxed some other structures of this formula and put them higher, and DFT didn't calculate them, so one may still be lower."]}, "run_times": {"this_property": ["r²SCAN+SOC single point with band energies (6 atoms, 108 k-points, with a search for the band edges over many further k-points): 5 s on 16 vCPUs (Intel Xeon)."]}}